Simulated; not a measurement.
{"formula": "Ca6Ga5", "space_group": "Immm", "property": "relaxed structure and formation energy", "method": {"name": "r²SCAN", "program": "dft", "known_error": "On alloys and other crystals with few anions or none in our tests, it missed measured formation enthalpies by 0.05 eV per atom and volumes by 1.5% on average. Its competing phases and elements may have used any of our builds. Put on one zero, their energies agreed within 0.13 meV per atom in nine of ten, but about one magnetic run in fifty ended in another state."}, "notes": ["A learned potential took the relaxation's first steps, and DFT finished it. No distortion of lower symmetry was looked for, except any that an order of spins or orbitals brings, so the crystal may be unstable against one.", "The hull is built from a list of measured and predicted phases of these elements, in the same method. Most of those were relaxed by a learned potential and then loosely by DFT, which in a few left the potential's cell as it was.", "The states at the Fermi level are averaged over about 0.1 eV.", "A label such as Ca1 counts that element's sites, in the structure's order.", "The formation energy is relative to fcc Ca and α-Ga.", "Our list of phases has no other structure of this formula, so none was compared."], "structure": {"cell": {"a": 5.124, "b": 7.347, "c": 15.439}, "sites": [["Ca", "4g", 0, 0.2486, 0], ["Ca", "8l", 0, 0.2495, 0.3364], ["Ga", "2b", 0, 0.5, 0.5], ["Ga", "4i", 0, 0, 0.1719], ["Ga", "4j", 0.5, 0, 0.3284]], "relaxed_in": "r²SCAN", "before_relaxation": {"source": "a calculated one from the Alexandria database", "space_group": "Immm", "cell": {"a": 5.142, "b": 7.418, "c": 15.483}, "sites": [["Ca", "4g", 0, 0.2498, 0], ["Ca", "8l", 0, 0.2484, 0.3371], ["Ga", "2b", 0, 0.5, 0.5], ["Ga", "4i", 0, 0, 0.1728], ["Ga", "4j", 0.5, 0, 0.3273]]}}, "values": {"formation_energy_eV_per_atom": -0.43, "energy_above_hull_meV_per_atom": 78, "cohesive_energy_eV_per_atom": 2.86, "band_gap_eV": 0.0, "states_at_fermi_level_per_eV_per_atom": 0.6, "unenhanced_sommerfeld_coefficient_mJ_per_K2_per_mol_of_atoms": 1.41, "density_g_per_cm3": 3.37, "volume_Å3_per_atom": 26.42, "magnetic_order": "none", "dimensions_of_bonding": 3, "is_polar": false, "nearest_neighbours_Å": {"Ca–Ga": 3.13}, "neighbours": {"Ca1": "6 Ga (2 at 3.15, 2 at 3.22 and 2 at 3.23 Å) and 6 Ca (4 at 3.60, 1 at 3.65 and 1 at 3.69 Å)", "Ca2": "7 Ga at 3.13 to 3.16 Å and 6 Ca at 3.60 to 3.70 Å", "Ga1": "8 Ca (4 at 3.13 and 4 at 3.15 Å) [cube]", "Ga2": "8 Ca (2 at 3.13, 4 at 3.16 and 2 at 3.22 Å)", "Ga3": "8 Ca (2 at 3.14, 4 at 3.15 and 2 at 3.23 Å)"}, "shortest_distances_of_other_pairs_Å": {"Ga–Ga": 3.52}, "lowest_mixture_of_other_formulas": [{"formula": "Ca8Ga7", "space_group": "P2_13", "share_of_atoms": 0.934, "formation_energy_eV_per_atom": -0.519, "structure_is_by_analogy": true}, {"formula": "Ca28Ga11", "space_group": "Imm2", "share_of_atoms": 0.066, "formation_energy_eV_per_atom": -0.362, "structure_is_from": "the Materials Project"}], "energy_above_that_mixture_meV_per_atom": 78}, "notes_on_the_results": {"notes": ["The relaxed crystal is itself among the listed phases, one from Alexandria.", "No lower state came from starting with parallel or opposed spins. The first, coarse run had moments, which died in the relaxation."]}, "run_times": {"relaxation_and_ground_state": ["The learned potential PET-MAD, first guess at the structure, which DFT may not use (11 atoms): 13 s on 4 vCPUs (AMD EPYC).", "r²SCAN single point, 8 runs (11 atoms): from 10 s (135 k-points, light settings) to 53 s (135 k-points, spin-polarised, light settings) on 4 vCPUs (AMD EPYC), summing to 3.7 min.", "r²SCAN single point, 3 runs (22 atoms, 64 k-points, spin-polarised, light settings): 16 to 20 s each on 16 vCPUs (AMD EPYC), summing to 53 s.", "r²SCAN relaxation, 3 runs (11 atoms): from 19 s (320 k-points, 5 steps) to 46 s (135 k-points, spin-polarised, 6 steps) on 16 vCPUs (AMD EPYC), summing to 1.7 min.", "r²SCAN single point with band energies (11 atoms, 160 k-points, bands at 162 k-points): 16 s on 16 vCPUs (AMD EPYC).", "Together these used 61 vCPU-minutes."]}}